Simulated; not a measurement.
{"formula": "CrPt12Sn3", "space_group": "P4/mmm", "property": "magnetocrystalline anisotropy and orbital moments", "method": {"name": "r²SCAN with spin–orbit coupling, in the projected form, by second variation, summed by tetrahedra", "program": "dft", "known_error": "On 20 ferromagnetic metals in our tests, given their measured structures and orders, it had the measured easy direction for 16 and the anisotropy constant within a factor of two for 10, but another order can reverse its sign. r²SCAN has no unique form for spins that can tilt. On 60 random magnets with small cells, in the DFT code but with smearing, older PAW data and coarser k-meshes, the spin–orbit part in its multicollinear form, which we trust less, differed from the projected form's by a median of 21%, and had the other sign for 6. In the projected form, second variation came within 10% of self-consistent runs for 56 of the 58 of those that had both."}, "notes": ["These values belong to the calculated collinear order, which may well not be the real one, and another order would have others.", "With so heavy an element, second variation can be a third off a self-consistent result.", "The anisotropy is for 0 K, and includes the dipolar energy. We haven't tested the orbital moments against measurements.", "An element's sites are numbered as they come in the structure.", "The remaining notes are on the crystal's structure and ground state.", "r²SCAN puts the magnetic metals Cr, Fe and Co too low in energy beside many of their compounds, so one that has been made can seem unstable, most of all where that element is among its competing phases.", "r²SCAN can give a metal moments that are too large, or that the real one lacks, and can choose the wrong order."], "caution": "The crystal's structure or ground state is in some doubt; see the notes after the results.", "structure": {"cell": {"a": 3.993, "c": 16.002}, "sites": [["Cr", "1a", 0, 0, 0], ["Pt", "1c", 0.5, 0.5, 0], ["Pt", "1d", 0.5, 0.5, 0.5], ["Pt", "2h", 0.5, 0.5, 0.2472], ["Pt", "4i", 0, 0.5, 0.1189], ["Pt", "4i", 0, 0.5, 0.373], ["Sn", "1b", 0, 0, 0.5], ["Sn", "2g", 0, 0, 0.2438]], "relaxed_in": "r²SCAN", "starting_structure": "a calculated one from the Alexandria database"}, "values": {"anisotropy_constant_MJ_per_m3": 2.1, "anisotropy_energy_meV_per_magnetic_atom": 3.3, "easy_axis": "c", "direction_is_clear_of_the_k_point_error": true, "spin_magnetisation_T": 0.15, "orbital_moments_μB": {"spins along c": {"Cr": 0.136, "Pt4": -0.024}, "spins along [110]": {"Cr": 0.122, "Pt4": -0.033}}}, "ground_state": {"method": "r²SCAN", "program": "dft", "energy_above_hull_meV_per_atom": 16, "magnetic_order": "ferromagnetic", "kind_of_order_is_decided_in_this_method": false}, "notes_on_the_results": {"notes": ["Spin–orbit coupling is added to the collinear state by second variation. In r²SCAN the spin moments within atomic spheres are Cr 3.21 μB.", "The easy axis is c. Spins at right angles to it, along [110], cost 3.34 meV per magnetic atom more, so K = 2.10 MJ/m³, to within about 0.18 from the k-points and how they are summed.", "In meV per magnetic atom, the energy along [110] less that along c is made of +3.24 from spin–orbit coupling in second variation with smearing, +0.14 from removing the smearing and −0.05 from the dipolar fields between the atoms (without a sample's shape). Half the change in each element's spin–orbit energy is Cr −0.22, Pt +1.86, Sn +0.25. That splits what two elements cause together equally between them, and would add up to the first part if second order were exact. Here the shares add up to +1.89, which is far from it, so they are at best a rough guide to which element causes the anisotropy.", "Orbital moments are means over a site's atoms, projected on orthogonalised (Löwdin) atomic orbitals, in second variation, and positive where parallel to the atom's spin.", "The anisotropy field 2|K|/M would be 34.6 T and the hardness 10.66, but no field, magnetic hardness or energy product is given as a value where μ₀M is under 0.2 T.", "The dipolar part is summed over the spin density of the run without spin–orbit coupling. It leaves out each atom's field on itself, taking an atom to be all the points that lie nearest to it.", "In its projected form, r²SCAN sees the spin density only along the direction that is being tested, so a tilt of the spins away from that direction has no exchange field.", "By the DFT code's own check, the state without spin–orbit coupling may be unstable. No lower one was sought, and it could have another anisotropy.", "The finest k-mesh has 1,600 points. The directions' energies are summed on it by tetrahedra, which have no smearing but converge more slowly with the k-mesh. The density, the spin and orbital moments and the elements' shares have a Gaussian smearing of 0.1 eV. The PAW data and the cutoff, of 627 eV, are the defaults of the DFT code.", "The remaining notes are on the crystal's structure and ground state.", "The magnetic order is undecided, since the lowest states are too close to rank with confidence."]}, "run_times": {"this_property": ["r²SCAN single point (16 atoms, 200 k-points, spin-polarised): 78 s on 8 vCPUs (Intel Xeon).", "NumPy and SciPy, dipolar sum over the spin density: 13 s on 8 vCPUs (Intel Xeon).", "r²SCAN single point with force-theorem magnetic anisotropy, continued from the converged state (16 atoms, 200 k-points, 1,600-point k-mesh for the non-self-consistent bands, spin-polarised): 10 min on 8 vCPUs (Intel Xeon).", "Together these used 96 vCPU-minutes."]}}